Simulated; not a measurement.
{"formula": "CdZnTe2", "space_group": "I-42d", "property": "point defect", "of": {"defect": "Sm on Cd's site"}, "method": {"name": "r²SCAN+rVV10 supercell at one k-point, searched from several starting structures in PBEsol, corrected for its size, and set against HSE06's band edges, with the 4f electrons of Sm held in the core, as many as Sm³⁺ has", "program": "VASP 6.6.1, with our DFT code for the band edges and the permittivity, and pydefect 0.10.1 for the correction", "known_error": "This sort of defect wasn't checked systematically, but donors' levels deeper than 0.1 eV were 0.4 eV from measured ones on average, and anion vacancies' 0.6 eV; any level at which the 4f shell of Sm gains or loses an electron is missing, and so is any charge that needs one; formation energies were 0.5 eV off for Schottky and Frenkel pairs, nearly all in halides, and a like calculation of neutral oxygen vacancies was 0.8 eV off."}, "notes": ["Charges from +1 to −3 were calculated, in a supercell of 48 atoms whose images lie 11.8 Å apart. There, at one mean-value k-point, away from Γ, VASP relaxed 19 defect structures with PBEsol, and then, with r²SCAN+rVV10, the best at each charge that the defect held. A relaxation stops, often at its first step in the second functional, once it is predicted to gain under 4 meV more in the first or 8 meV in the second, and that gain is counted. One that runs out of steps may have up to 50 meV left. The size correction (after Kumagai and Oba) uses a static permittivity of 10.4 to 10.6 by axis.", "Only the nearest neighbours are listed, so longer bonds may be left out.", "The remaining notes are on the crystal's structure and ground state.", "Only estimates put some other structures of this formula higher, so one may still be lower. They rest partly on a stored DFT result in VASP's r²SCAN+rVV10, shifted by a fit to the scale of our DFT code's r²SCAN+rVV10, and partly on a structure that a learned potential relaxed, and DFT didn't.", "The gap in r²SCAN+rVV10 is typically 20 to 30% too narrow, by our tests.", "With spin–orbit coupling a gap in r²SCAN+rVV10 is usually too narrow, so it needn't be nearer the real one than the gap without."], "caution": "Some of these results are doubtful; see the notes after them.", "values": {"host_band_gap_eV": 1.88, "stable_charges": [1, 0], "transition_levels": [{"charges": "+1/0", "above_valence_band_eV": 1.86, "below_conduction_band_eV": 0.01, "kind": "shallow donor"}], "formation_energy_with_fermi_level_at_valence_band_top_eV": {"+1": 0.4, "0": 2.26, "-1": 4.17}, "formation_energy_with_fermi_level_in_mid_gap_eV": 1.34, "growth_for_these_energies": {"favours_the_defect": "most", "chemical_potentials_from_elements_at_0_K_eV": {"Sm": -2.75, "Cd": 0.0}, "in_equilibrium_with": ["elemental Cd", "solid ZnTe from the Materials Project", "solid Sm₂Te₃ from the Materials Project"]}}, "structure": {"cell": {"a": 6.321, "c": 12.476}, "sites": [["Cd", "4a", 0, 0, 0], ["Zn", "4b", 0, 0, 0.5], ["Te", "8d", 0.2745, 0.25, 0.125]], "relaxed_in": "r²SCAN+rVV10", "starting_structure": "a calculated one from the Materials Project"}, "ground_state": {"method": "r²SCAN+rVV10", "program": "our DFT code", "energy_above_hull_meV_per_atom": 4, "magnetic_order": "none"}, "notes_on_the_results": {"notes": ["Aligned by the mean electrostatic potential, HSE06's valence-band top lies 0.24 eV below r²SCAN+rVV10's, and its conduction-band bottom 0.20 eV above r²SCAN+rVV10's, whose gap is 1.44 eV with the supercell's settings. These values leave out spin–orbit coupling, which narrows the ground state's gap by 0.26 eV. Unless it is said below, a deep level stays put while those edges move, so its depth changes by that edge's shift.", "The level (+1/0) is shallow: no deeper state of its electron was found by a search that began in PBEsol, and a hydrogen-like model with a calculated band mass of 0.12 free-electron masses binds it by roughly 0.014 eV. No negative state was found to be stable in the gap (though the crossing (+1/−1) lies only 0.01 eV inside the conduction band).", "At a charge of +1, it has 4 Te at 2.98 Å, where Cd had 4 Te at 2.82 Å.", "At a charge of −1 it or the atoms near it can rearrange, but the best such structure that was found misses being stable by 0.03 eV where it comes nearest: it has 1 Zn at 2.92 Å, 4 Te at 2.96 to 3.09 Å and 1 Cd at 3.60 Å, where Cd had 4 Te at 2.82 Å, and lies 0.4 Å off the site, and one Zn atom has moved 1.7 Å towards the defect's site.", "These energies put the crystal 4 meV per atom above its competing phases of other formulas, which is within the functional's error, so it is taken as level with them, which narrows the chemical potentials' range or fixes them.", "At a charge of −3 at least one starting structure didn't settle, or rearranged the whole cell, and is left out. The 4f electrons of Sm are held in the core, so any band edge, level or trapping that they would bring is left out.", "With the Fermi level at the valence-band top, the formation energy is 6.90 eV at a charge of −2 and 8.83 eV at −3. By these runs those charges are never stable, and in a larger cell the defect may not keep them."]}, "run_times": {"this_property": ["Our DFT code, r²SCAN single point, 2 runs (8 atoms): 7 s (36 k-points) and 10 s (147 k-points) on 4 vCPUs (AMD EPYC).", "Our DFT code, r²SCAN single point with band energies, 3 runs (8 atoms): from 8 s (36 k-points, bands at 3 k-points) to 14 s (36 k-points, bands at 39 k-points) on 4 vCPUs, summing to 34 s.", "Our DFT code, HSE06 single point (8 atoms, 75 k-points): 38 s on 16 vCPUs (AMD EPYC).", "Our DFT code, r²SCAN DFPT Γ-point phonons, permittivity and Born charges with their ground state (8 atoms, 5×5×5 k-mesh, 7×7×7 k-mesh for the density and further k-points of its own for the field's response): 1.8 min on 16 vCPUs (AMD EPYC).", "pydefect, finite-size charge corrections, 26 runs: 1 to 3 s each on 4 vCPUs, summing to 55 s.", "Its runs, timed or not, include those on the perfect crystal, and any on an element, but not those behind its hull of competing phases."]}}